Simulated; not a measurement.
{"formula": "VCo2Pt6", "space_group": "C2/m", "property": "relaxed structure and formation energy", "method": {"name": "r²SCAN", "program": "our DFT code", "known_error": "On magnetic metals in our tests, it missed measured formation enthalpies by 0.08 eV per atom and volumes by 2% on average. Its competing phases and elements may have used any of our builds. Put on one zero, their energies agreed within 0.13 meV per atom in nine of ten, but about one magnetic run in fifty ended in another state."}, "notes": ["A learned potential took the relaxation's first steps, and DFT finished it. No distortion of lower symmetry was looked for, except any that an order of spins or orbitals brings, so the crystal may be unstable against one.", "The values with spin–orbit coupling rest on a further run, with no atom moved and the spins started along c. All the others leave it out. In our tests on six compounds, our DFT code and VASP differed by 0.01 eV per atom on average in the coupling's effect on the formation energy.", "The hull is built from a list of measured and predicted phases of these elements, in the same method. Most of those were relaxed by a learned potential and then loosely by DFT, which in a few left the potential's cell as it was.", "In our tests the cohesive energies of 22 transition metals missed by 0.4 eV per atom on average, and a compound carries its elements' errors in proportion.", "The states at the Fermi level are averaged over about 0.1 eV.", "A label such as Pt1 counts that element's sites, in the structure's order.", "The formation energy is relative to bcc V, ferromagnetic fcc Co (lower in r²SCAN than its usual form) and fcc Pt.", "r²SCAN puts the magnetic metals Cr, Fe and Co too low in energy beside many of their compounds, so one that has been made can seem unstable, most of all where that element is among its competing phases. In our tests, the formation energies of CoSb, Co₂P, Zr₂Co, HfCo₂, FeGe, FeSi and Cr₃Si lay about 0.1 to 0.2 eV per atom above measured ones, but those of Pt's alloys with Cr or Fe (CrPt₃, FePt, FePt₃ and Fe₃Pt) lay about as far below.", "r²SCAN can give a metal moments that are too large, or that the real one lacks, and can choose the wrong order."], "values": {"formation_energy_eV_per_atom": -0.274, "energy_above_hull_meV_per_atom": 65, "cohesive_energy_eV_per_atom": 5.63, "band_gap_eV": 0.0, "states_at_fermi_level_per_eV_per_atom": 0.76, "unenhanced_sommerfeld_coefficient_mJ_per_K2_per_mol_of_atoms": 1.8, "density_g_per_cm3": 17.37, "volume_Å3_per_atom": 14.23, "magnetic_order": "ferrimagnetic", "kind_of_order_is_decided_in_this_method": true, "net_moment_μB_per_formula_unit": 3.4, "formation_energy_with_spin_orbit_eV_per_atom": -0.261, "band_gap_with_spin_orbit_eV": 0.0, "states_at_fermi_level_with_spin_orbit_per_eV_per_atom": 0.75, "dimensions_of_bonding": 3, "is_polar": false, "nearest_neighbours_Å": {"V–Pt": 2.61, "Co–Pt": 2.65, "Pt–Pt": 2.68}, "neighbours": {"V": "8 Pt (2 at 2.61, 4 at 2.66 and 2 at 2.74 Å) and 4 Co at 2.72 Å [cuboctahedron]", "Co": "10 Pt at 2.65 to 2.79 Å and 2 V at 2.72 Å [cuboctahedron]", "Pt1": "1 V at 2.61 Å, 3 Co (2 at 2.65 and 1 at 2.72 Å) and 8 Pt at 2.69 to 2.97 Å [cuboctahedron]", "Pt2": "9 Pt at 2.71 to 2.81 Å and 3 Co at 2.72 Å [cuboctahedron]", "Pt3": "4 Co (2 at 2.66 and 2 at 2.79 Å), 3 V (2 at 2.66 and 1 at 2.74 Å) and 5 Pt (2 at 2.68, 2 at 2.69 and 1 at 2.81 Å) [cuboctahedron]"}, "shortest_distances_of_other_pairs_Å": {"Co–Co": 3.84, "V–V": 3.85}, "lowest_mixture_of_other_formulas": [{"formula": "CoPt2", "space_group": "I4/mmm", "share_of_atoms": 0.467, "formation_energy_eV_per_atom": -0.152, "structure_is_from": "Alexandria"}, {"formula": "VPt3", "space_group": "Pm-3m", "share_of_atoms": 0.444, "formation_energy_eV_per_atom": -0.524, "structure_is_from": "the Materials Project"}, {"formula": "Co3Pt", "space_group": "P6_3/mmc", "share_of_atoms": 0.089, "formation_energy_eV_per_atom": -0.117, "structure_is_from": "the Materials Project"}], "energy_above_that_mixture_meV_per_atom": 40}, "structure": {"cell": {"a": 8.557, "b": 3.851, "c": 8.192, "beta": 108.46}, "sites": [["V", "2a", 0, 0, 0], ["Co", "4i", 0.3349, 0, 0.7771], ["Pt", "4i", 0.0006, 0, 0.6815], ["Pt", "4i", 0.3329, 0, 0.444], ["Pt", "4i", 0.3372, 0, 0.1022]], "relaxed_in": "r²SCAN", "before_relaxation": {"source": "a calculated one from the Alexandria database", "space_group": "C2/m", "cell": {"a": 8.606, "b": 3.866, "c": 8.212, "beta": 108.12}, "sites": [["V", "2a", 0, 0, 0], ["Co", "4i", 0.3367, 0, 0.7797], ["Pt", "4i", 0.0009, 0, 0.6822], ["Pt", "4i", 0.3329, 0, 0.4443], ["Pt", "4i", 0.3359, 0, 0.1024]]}}, "notes_on_the_results": {"notes": ["The crystal lies 65 meV per atom above another structure of this formula, one built by analogy with a form of Co₂NiPt₆, in space group Fmmm. That structure has a formation energy of −0.339 eV per atom and 14.2 Å³ per atom, and is listed with 9 atoms in its primitive cell. On its own mesh of k-points, that structure's gap is zero in r²SCAN."]}, "run_times": {"relaxation_and_ground_state": ["The learned potential PET-OMat, first guess at the structure, which DFT may not use (9 atoms): 7 s on 4 vCPUs (AMD EPYC).", "Our DFT code, r²SCAN single point (9 atoms, 72 k-points, spin-polarised): 83 s on 4 vCPUs (Intel Xeon).", "Our DFT code, r²SCAN relaxation (9 atoms, 300 k-points, spin-polarised, 6 steps): 40 s on 16 vCPUs (Intel Xeon).", "Our DFT code, r²SCAN single point, 4 runs (9 atoms, 240 k-points, light settings): from 16 s to 82 s (spin-polarised) on 4 vCPUs (Intel Xeon), summing to 2.8 min.", "Our DFT code, r²SCAN single point, 12 runs (spin-polarised): from 13 s (9 atoms, 320 k-points, light settings) to 58 s (18 atoms, 144 k-points, light settings) on 16 vCPUs (Intel Xeon), summing to 6.2 min.", "Our DFT code, r²SCAN single point with band energies (9 atoms, 675 k-points, bands at 482 k-points, spin-polarised): 61 s on 16 vCPUs (Intel Xeon).", "Our DFT code, r²SCAN single point with density of states (9 atoms, 144 k-points, 1,152-point k-mesh for the density of states, spin-polarised): 27 s on 16 vCPUs (Intel Xeon).", "Our DFT code, r²SCAN+SOC single point with density of states (9 atoms, 144 k-points, 1,152-point k-mesh for the density of states): 79 s on 16 vCPUs (Intel Xeon).", "Together these used 2.9 vCPU-hours."]}}